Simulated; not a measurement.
{"formula": "EuCoGe3", "space_group": "I4mm", "property": "Bader charges", "method": {"name": "r²SCAN, with Bader's analysis of the density", "program": "our DFT code", "known_error": "In our tests on over 100 crystals, our DFT code's and VASP's mean charges of an element differed by 0.01 e in the median, and by about 0.3 e at most, in perchlorates, where our DFT code's match a calculation with all the electrons."}, "notes": ["Sites are numbered by element in the order of the structure's list, and are given only where an element's atoms differ by 0.05 e or more.", "A Bader charge is not an oxidation state: in a salt it's usually smaller, and in an alloy it also counts how the atoms share the space.", "Our own script averages the atoms' charges, and gives any maximum of the density on a bond between two like atoms of a non-metal or metalloid to those atoms.", "Electrons between the atoms, as in an electride, count as an atom's unless the density has a maximum there.", "The remaining notes are on the crystal's structure and ground state.", "r²SCAN puts Eu's filled 4f levels too high, which narrows the gap of a compound of divalent Eu or closes it, and its volume can be 5% too small. It also binds trivalent Eu too weakly, by about 0.6 eV for each Eu atom beyond its usual error, in our test against measurement.", "r²SCAN can choose the wrong magnetic order in a metal."], "values": {"mean_charges_e": {"Eu": 1.35, "Co": -0.44, "Ge": -0.3}, "charges_of_unlike_sites_e": {"Ge1": -0.47, "Ge2": -0.22}, "mean_basin_volumes_Å3": {"Eu": 18.5, "Co": 14.3, "Ge": 19.2}}, "structure": {"cell": {"a": 4.288, "c": 9.834}, "sites": [["Eu", "2a", 0, 0, 0], ["Co", "2a", 0, 0, 0.339], ["Ge", "2a", 0, 0, 0.5691], ["Ge", "4b", 0, 0.5, 0.2457]], "relaxed_in": "r²SCAN", "starting_structure": "a calculated one from the Materials Project"}, "ground_state": {"method": "r²SCAN", "program": "our DFT code", "energy_above_hull_meV_per_atom": 0, "magnetic_order": "antiferromagnetic"}, "run_times": {"this_property": ["Our DFT code, r²SCAN single point with Bader charges (10 atoms, 512 k-points, spin-polarised): 87 s on 16 vCPUs (AMD EPYC)."]}}